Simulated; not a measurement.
{"formula": "Gd2GeAt2", "space_group": "P-3m1", "property": "refractive index and optical absorption", "method": {"name": "r²SCAN+rVV10 by independent particles, moved to HSE06's gap, without excitons, local fields, phonons or spin–orbit coupling", "program": "dft", "known_error": "In our test on PbTe, whose gap spin–orbit coupling nearly closes, this method falsely made it a solar cell of 28% efficiency."}, "notes": ["Spin–orbit coupling, which is left out, may change the gap and this spectrum.", "The onsets share the error of HSE06's gap. We have no test against measurement on compounds of Po or At, and in our tests on 56 of Tl, Pb or Bi, HSE06 without spin–orbit coupling missed the measured gap by 0.5 eV on average, and was usually too wide.", "The remaining notes are on the crystal's structure and ground state.", "Nearly all the compounds of At from which the hull is built are copies of like elements' compounds, so a missing competing phase is likelier than usual.", "Spin–orbit coupling, left out unless a result names it, is strong in At. In our r²SCAN tests it raised four astatides' formation energies by 0.2 eV per At atom, lowered KAtF₄'s by as much, and narrowed the astatides' gaps by up to 0.9 eV.", "With spin–orbit coupling a gap in r²SCAN+rVV10 is usually too narrow, so it needn't be nearer the real one than the gap without.", "r²SCAN+rVV10 can choose the wrong magnetic order, or give one to a crystal that really has none."], "caution": "Some of these results are doubtful; see the notes after them.", "structure": {"cell": {"a": 4.287, "c": 10.907}, "sites": [["Gd", "2d", "1/3", "2/3", 0.1436], ["Ge", "1a", 0, 0, 0], ["At", "2d", "1/3", "2/3", 0.6614]], "relaxed_in": "r²SCAN+rVV10", "starting_structure": "a guess, made by putting other elements into another crystal's structure, with its cell estimated from like compounds, by learned potentials and a fit to DFT's volumes"}, "values": {"refractive_index_at_long_wavelengths": 3.43, "electronic_permittivity": 11.7, "refractive_index_at_589_nm": 2.63, "refractive_index_at_589_nm_by_polarisation": {"across c": 2.15, "along c": 3.45}, "birefringence_at_long_wavelengths": 0.741, "birefringence_at_589_nm": 1.308, "abbe_number": null, "onset_of_direct_absorption_at_1_per_μm_eV": 0.9, "onset_above_band_gap_eV": 0.41, "onset_of_direct_absorption_at_10_per_μm_eV": 0.94, "direct_absorption_at_589_nm_per_μm": 21, "efficiency_of_an_ideal_solar_cell_0.5_μm_thick_by_direct_absorption_percent": 10.7}, "ground_state": {"method": "r²SCAN+rVV10", "program": "dft", "energy_above_hull_meV_per_atom": 0, "magnetic_order": "antiferromagnetic"}, "notes_on_the_results": {"notes": ["Spin–orbit coupling takes much of r²SCAN+rVV10's gap, so this spectrum, which lacks it, may be far from the real one.", "Every transition is moved up by 0.21 eV, which makes the least direct gap 0.90 eV, as in HSE06. The band gap in HSE06 is 0.49 eV, and without phonons nothing is absorbed between the two.", "The transition across r²SCAN+rVV10's least direct gap, at M, is allowed: its Kane energy 2|p|²/m is 1.26 eV, as a mean over polarisations (1.9 across c and 0.00 along c).", "Some polarisation reaches 1 per μm at 0.90 eV, and at 1.31 eV all of them do, a spread of 0.42 eV. By axis, it is first reached at 0.90 eV across c and 1.31 eV along c.", "Up to 8 eV, the mean ε₂, smoothed by 0.1 eV, has peaks of 11 at 1.1 eV, 8.0 at 4.6 eV and 10 at 5.9 eV.", "Light of 589 nm lies above the direct gap, so the index there is the real part of a complex one, which we haven't tested and which can change fast with the wavelength. The mean index doesn't rise from 656 nm to 486, where it is 2.45 and 2.29, so it has no Abbe number.", "Sunlight (AM1.5G) offers 66.8 mA/cm² above the band gap of 0.49 eV, of which a film 500 nm thick on a mirror, with no reflection at its front, absorbs 52.1 by direct transitions. With only the radiative loss of a perfect absorber with that gap, a film's efficiency would be 10.7%.", "In a magnet one shift for all transitions is crude, and those within an ion's own shell, which colour many such crystals, are missing. Local fields would lower the index and the absorption most for light polarised perpendicular to its layers. In our tests on four layered semiconductors, that index less the one within the layers was 0.2 to 0.6 too high, so a large birefringence may be half the real one, and a small one many times too small or of the wrong sign. With At, spin–orbit coupling could lower the edge by anything from almost nothing to about 1.2 eV, and no value from this spectrum is corrected for that. If p, d or f levels of At form a band edge, spin–orbit coupling mixes them, which can shrink the spread between polarisations. r²SCAN+rVV10 misplaces the f levels of Gd, so the transitions from or to them are unreliable.", "The remaining notes are on the crystal's structure and ground state.", "One compound that might be among its lowest competing phases, Gd₄GeAt₆ (structure by analogy, space group C2/c, with 44 atoms in its primitive cell), went uncalculated, so the energy above the hull may be too low.", "In r²SCAN+rVV10, a gap as narrow as this crystal's is often half the real one, or less."]}, "run_times": {"this_property": ["HSE06 single point with band energies, 2 runs (5 atoms, 50 k-points, bands at 3 k-points, spin-polarised): 51 to 72 s each on 16 vCPUs.", "PBEsol+U single point, 2 runs (5 atoms, 36 k-points, spin-polarised): 17 to 21 s each on 4 vCPUs (Intel Xeon).", "PBEsol+U search for the lowest filling of the orbitals (5 atoms, 36 k-points, spin-polarised, light settings): 26 s on 4 vCPUs (Intel Xeon).", "r²SCAN+rVV10 single point with independent-particle optics, 2 runs (5 atoms, 243 k-points, spin-polarised): 3.6 min (1 k-point for the optics, 34 empty bands) and 31 min (55 empty bands, k·p interpolation between the k-points) on 4 vCPUs (Intel Xeon).", "Together these used 2.9 vCPU-hours."]}}